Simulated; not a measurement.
{"formula": "ScRh2Si", "space_group": "Cmcm", "property": "relaxed structure and formation energy", "method": {"name": "r²SCAN", "program": "dft", "known_error": "On alloys and other crystals with few anions or none in our tests, it missed measured formation enthalpies by 0.05 eV per atom and volumes by 1.5% on average. Its competing phases and elements may have used any of our builds. Put on one zero, their energies agreed within 0.13 meV per atom in nine of ten, but about one magnetic run in fifty ended in another state."}, "notes": ["A learned potential took the relaxation's first steps, and DFT finished it. No distortion of lower symmetry was looked for, except any that an order of spins or orbitals brings, so the crystal may be unstable against one.", "The hull is built from a list of measured and predicted phases of these elements, in the same method. Most of those were relaxed by a learned potential and then loosely by DFT, which in a few left the potential's cell as it was.", "In our tests the cohesive energies of 22 transition metals missed by 0.4 eV per atom on average, and a compound carries its elements' errors in proportion.", "The states at the Fermi level are averaged over about 0.1 eV.", "The formation energy is relative to hcp Sc (ferromagnetic in r²SCAN, unlike the real metal; the moments lower that metal by about 40 meV per Sc atom), fcc Rh and diamond Si."], "structure": {"cell": {"a": 3.082, "b": 10.729, "c": 7.208}, "sites": [["Sc", "4c", 0, 0.0294, 0.25], ["Rh", "8f", 0, 0.3628, 0.044], ["Si", "4c", 0, 0.7562, 0.25]], "relaxed_in": "r²SCAN", "before_relaxation": {"source": "a calculated one from the Open Quantum Materials Database", "space_group": "Cmcm", "cell": {"a": 3.109, "b": 10.804, "c": 7.252}, "sites": [["Sc", "4c", 0, 0.0292, 0.25], ["Rh", "8f", 0, 0.3631, 0.0437], ["Si", "4c", 0, 0.7553, 0.25]]}}, "values": {"formation_energy_eV_per_atom": -1.031, "energy_above_hull_meV_per_atom": 43, "cohesive_energy_eV_per_atom": 5.92, "band_gap_eV": 0.0, "states_at_fermi_level_per_eV_per_atom": 0.43, "unenhanced_sommerfeld_coefficient_mJ_per_K2_per_mol_of_atoms": 1.02, "density_g_per_cm3": 7.77, "volume_Å3_per_atom": 14.89, "magnetic_order": "none", "dimensions_of_bonding": 3, "is_polar": false, "nearest_neighbours_Å": {"Rh–Si": 2.43, "Sc–Rh": 2.79}, "neighbours": {"Sc": "8 Rh (4 at 2.79 and 4 at 2.86 Å), 3 Si (2 at 2.88 and 1 at 2.93 Å) and 2 Sc at 3.08 Å", "Rh": "3 Si (2 at 2.43 and 1 at 2.47 Å), 4 Sc (2 at 2.79 and 2 at 2.86 Å) and 6 Rh at 2.94 to 3.08 Å", "Si": "6 Rh (4 at 2.43 and 2 at 2.47 Å) and 3 Sc (2 at 2.88 and 1 at 2.93 Å)"}, "shortest_distances_of_other_pairs_Å": {"Si–Si": 3.08}, "lowest_mixture_of_other_formulas": [{"formula": "ScRh4Si2", "space_group": "Pnma", "share_of_atoms": 0.583, "formation_energy_eV_per_atom": -1.029, "structure_is_from": "OQMD"}, {"formula": "ScRhSi", "space_group": "Pnma", "share_of_atoms": 0.25, "formation_energy_eV_per_atom": -1.174, "structure_is_from": "the Materials Project"}, {"formula": "ScRh", "space_group": "Pm-3m", "share_of_atoms": 0.167, "formation_energy_eV_per_atom": -1.075, "structure_is_from": "the Materials Project"}], "energy_above_that_mixture_meV_per_atom": 43}, "notes_on_the_results": {"notes": ["Another structure of this formula, one built by analogy with a form of YRh₂Si, in space group P6_3/mmc, lies 8 meV per atom above the crystal.", "The relaxed crystal is itself among the listed phases, one from OQMD.", "No lower state came from starting with parallel spins."]}, "run_times": {"relaxation_and_ground_state": ["The learned potential PET-MAD, first guess at the structure, which DFT may not use (8 atoms): 12 s on 4 vCPUs (AMD EPYC).", "r²SCAN single point, 5 runs (8 atoms): from 9 s (288 k-points, light settings) to 21 s (864 k-points) on 4 vCPUs (AMD EPYC), summing to 71 s.", "r²SCAN relaxation (8 atoms, 400 k-points, 6 steps): 12 s on 16 vCPUs (AMD EPYC).", "r²SCAN single point with band energies (8 atoms, 432 k-points, bands at 330 k-points): 9 s on 16 vCPUs (AMD EPYC).", "Together these used 11 vCPU-minutes."]}}